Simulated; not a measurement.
{"formula": "Ag2FeF8", "space_group": "P-3m1", "property": "relaxed structure and formation energy", "method": {"name": "r²SCAN+U (U = 2.5 eV on Fe)", "program": "dft", "known_error": "On oxides and halides with a U in our tests, it missed measured formation enthalpies by 0.03 eV per atom and volumes by 1% on average. Its competing phases and elements may have used any of our builds. Put on one zero, their energies agreed within 0.13 meV per atom in nine of ten, but about one magnetic run in fifty ended in another state."}, "notes": ["A learned potential took the relaxation's first steps, and DFT finished it. No distortion of lower symmetry was looked for, except any that an order of spins or orbitals brings, so the crystal may be unstable against one.", "The hull is built from a list of measured and predicted phases of these elements, in the same method. Most of those were relaxed by a learned potential and then loosely by DFT, which in a few left the potential's cell as it was.", "The energies of the metals with a U, and of O₂, F₂ and Cl₂, each have a shift that is fitted to measured formation enthalpies.", "In our tests on fluorides of Cr and Co, the method favoured the metal's higher valence by about 0.2 eV per metal atom, which bears on the energy above the hull.", "The states at the Fermi level are averaged over about 0.1 eV.", "A label such as F1 counts that element's sites, in the structure's order.", "The formation energy is relative to fcc Ag, Fe's fitted energy and F₂'s fitted energy.", "Our list of phases has no other structure of this formula, so none was compared.", "r²SCAN+U can choose the wrong magnetic order, or give one to a crystal that really has none."], "caution": "Some of these results are doubtful; see the notes after them.", "structure": {"cell": {"a": 6.439, "c": 4.159}, "sites": [["Ag", "2d", "1/3", "2/3", 0.251], ["Fe", "1a", 0, 0, 0], ["F", "2d", "1/3", "2/3", 0.7497], ["F", "6i", 0.1396, 0.8604, 0.242]], "relaxed_in": "r²SCAN+U (U = 2.5 eV on Fe)", "before_relaxation": {"source": "a calculated one from the Alexandria database", "space_group": "P-3m1", "cell": {"a": 6.554, "c": 4.23}, "sites": [["Ag", "2d", "1/3", "2/3", 0.2413], ["Fe", "1a", 0, 0, 0], ["F", "2d", "1/3", "2/3", 0.741], ["F", "6i", 0.1417, 0.8583, 0.2427]]}}, "values": {"formation_energy_eV_per_atom": -1.618, "energy_above_hull_meV_per_atom": 147, "band_gap_eV": 0.0, "states_at_fermi_level_per_eV_per_atom": 0.14, "unenhanced_sommerfeld_coefficient_mJ_per_K2_per_mol_of_atoms": 0.33, "density_g_per_cm3": 4.71, "volume_Å3_per_atom": 13.57, "magnetic_order": "antiferromagnetic", "kind_of_order_is_decided_in_this_method": true, "net_moment_μB_per_formula_unit": 0.0, "dimensions_of_bonding": 3, "is_polar": false, "nearest_neighbours_Å": {"Fe–F": 1.85, "Ag–F": 2.07}, "neighbours": {"Ag": "5 F (1 at 2.07, 1 at 2.08 and 3 at 2.16 Å) [AgF₅ trigonal bipyramid]", "Fe": "6 F at 1.85 Å [FeF₆ octahedron, angles 87 to 93°]", "F1": "2 Ag at 2.07 and 2.08 Å (180° apart)", "F2": "1 Fe at 1.85 Å and 1 Ag at 2.16 Å (Fe–F–Ag 148°)"}, "shortest_distances_of_other_pairs_Å": {"Ag–Fe": 3.86}, "lowest_mixture_of_other_formulas": [{"formula": "Ag2F5", "space_group": "P-1", "share_of_atoms": 0.636, "formation_energy_eV_per_atom": -1.266, "structure_is_from": "the Materials Project"}, {"formula": "FeF3", "space_group": "R-3c", "share_of_atoms": 0.364, "formation_energy_eV_per_atom": -2.638, "structure_is_from": "the Materials Project"}], "energy_above_that_mixture_meV_per_atom": 147}, "notes_on_the_results": {"notes": ["In a separate calculation of its elastic constants at 0 K, a strain lowered the structure's energy, so it came out mechanically unstable. These values are for it undistorted.", "Through its 5 F, Ag shares corners with 2 Ag (Ag–F–Ag 180°) and 3 Fe. Through its 6 F, Fe shares corners with 6 Ag.", "Occupations of the d shells' natural orbitals, out of 1 for each spin, with U = 2.5 eV on Fe: Fe, majority 0.99 × 3, 0.86 × 2 and minority 0.26 × 2, 0.12 × 3.", "The electrons with a U may settle in several states, and this is the lowest that a search found in this cell.", "The crystal comes out as a metal with its U, which suits insulators: a U favours moments, and an order of charges or orbitals that would open a gap can be missed."]}, "run_times": {"relaxation_and_ground_state": ["The learned potential PET-OMat, first guess at the structure, which DFT may not use (11 atoms): 10 s on 4 vCPUs (Intel Xeon).", "r²SCAN+U single point, 20 runs: from 10 s (11 atoms, 72 k-points, spin-polarised) to 20 s (11 atoms, 175 k-points, spin-polarised, light settings) on 4 vCPUs (AMD EPYC), summing to 4.9 min.", "r²SCAN+U single point, 6 runs (spin-polarised): from 7 s (22 atoms, 100 k-points, light settings) to 19 s (22 atoms, 384 k-points) on 16 vCPUs (AMD EPYC), summing to 85 s.", "r²SCAN+U search for the lowest filling of the orbitals, 2 runs (spin-polarised, light settings): 11 s (11 atoms, 36 k-points) and 20 s (22 atoms, 18 k-points) on 4 vCPUs (AMD EPYC).", "r²SCAN+U relaxation, 2 runs (spin-polarised): 15 s (11 atoms, 243 k-points, 7 steps) and 33 s (22 atoms, 384 k-points, 5 steps) on 16 vCPUs (AMD EPYC).", "r²SCAN+U single point, 2 runs (22 atoms, 100 k-points, spin-polarised, light settings): 12 to 17 s each on 16 vCPUs (AMD EPYC).", "r²SCAN+U single point with band energies (22 atoms, 384 k-points, bands at 104 k-points, spin-polarised): 37 s on 16 vCPUs (AMD EPYC).", "Together these used 75 vCPU-minutes."]}}